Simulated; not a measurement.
{"material": "amorphous Sc₀.₈Al₀.₂O₁.₅ on GaN", "family": "amorphous insulators on GaN and silicon carbide", "design": {"channel": "GaN", "host": "Sc", "guest": "Al", "share": 0.2, "nitrogen": 0}, "what": "one cell of amorphous Sc₀.₈Al₀.₂O₁.₅", "formula": "Al9Sc35O66", "method": "Quenched from the melt with the learned potential PET-MAD, which also gave the vibrations, and relaxed with its cell in r²SCAN (our DFT code). The gap with vibrations is from one snapshot, so its difference from the gap at rest is noisy. A gap is at Γ. It passes over one filled level for every 20 anions, and up to as many empty ones that are spread over fewer than ten atoms. Our DFT code is version 0.2.0, and VASP is version 6.6.1, in our patched build r10. PET-MAD gives forces in two ways, as the gradient of its energy and by a quicker direct prediction, which needn't agree with it. This cell was quenched with the gradient, and the glasses in the method's own check against measurements with the direct forces. The optical permittivity is from r²SCAN in VASP.", "check_against_measurements": {"summary": "Barriers for holes were compared with 18 photoemission values from three groups, mostly of simple oxides on GaN. A change of insulator within one group's values was 0.63 eV off, against 1.03 eV for predicting no change, but among the metal oxides alone it was hardly better than predicting no change. Barriers for electrons failed the same check (1.6 eV off, no better than no change), and oxynitrides, the interface's own dipole and the other properties are unchecked.", "properties": {"barrier for holes": {"bar": "missed, with an error in a change of 0.63 eV, where 0.5 was allowed and predicting no change gives 1.03", "least_change_taken_as_resolved": "0.65 eV"}}, "failed": {"barrier for electrons": "an error in a change of 1.63 eV, against a bar of 0.50 and 1.60 for predicting no change"}}, "known_limit": "Against 12 measured cases on GaN and SiC, ten of this method's conduction edges were within about 0.8 eV, as often high as low. MgO's was about 3 eV too low, and that of an oxide of Al and Ti 1.5 eV too high. So a change in the barrier for electrons between insulators was no better than predicting none.", "caveats": ["By our own rule, a cell is partly crystallised if its cations' strongest Bragg peak is over half a perfect crystal's. Glassy ones have 0.15 to 0.4 of it, and some lie between.", "The hybrid's gaps of these glasses can miss those of real films by about 2 eV either way. Silica's is 9.9 eV against a measured 8.9 (Afanas'ev and Stesmans, 2000), and MgO's barriers on GaN are 2.3 eV for holes and 0.1 for electrons, against a measured 1.2 and 2.8 (Supardan and colleagues, 2019)."], "quench_ps": 13.8, "partly_crystallised": false, "density_g_cm3": 3.597, "optical_permittivity_zz": 3.962, "gap_ev": {"r2scan": 4.465, "hse06": 5.703, "dielectric_dependent_pbe0": 6.486, "dielectric_dependent_pbe0_with_vibrations": 6.068}, "cations": {"Al": {"anions_around": 4.444, "median_bond_angstrom": 1.788}, "Sc": {"anions_around": 5.943, "median_bond_angstrom": 2.11}}, "largest_force_left_ev_angstrom": 0.056, "structure_from_learned_potential": {"lattice_angstrom": [[11.011, 0.0, 0.0], [0.0, 11.011, 0.0], [0.0, 0.0, 11.011]], "sites_fractional": [["O", 0.0804, 0.3408, 0.0334], ["Sc", 0.3891, 0.0168, 0.2], ["O", 0.4322, 0.6504, 0.2876], ["O", 0.1316, 0.7697, 0.8543], ["O", 0.9099, 0.1547, 0.2711], ["Sc", 0.712, 0.2597, 0.3472], ["Sc", 0.1804, 0.4681, 0.3548], ["Sc", 0.2946, 0.6645, 0.8758], ["Sc", 0.2166, 0.8126, 0.6587], ["O", 0.6376, 0.6492, 0.0075], ["Sc", 0.4974, 0.5138, 0.4033], ["O", 0.5962, 0.1793, 0.5024], ["O", 0.7376, 0.3826, 0.672], ["O", 0.0011, 0.0272, 0.4476], ["O", 0.4797, 0.9227, 0.5821], ["O", 0.8477, 0.8787, 0.883], ["Sc", 0.8424, 0.4726, 0.7992], ["O", 0.6024, 0.8484, 0.8357], ["Sc", 0.6126, 0.9937, 0.4408], ["O", 0.0254, 0.8146, 0.6363], ["Al", 0.2142, 0.2069, 0.2786], ["Sc", 0.9455, 0.2852, 0.1531], ["Sc", 0.3385, 0.5053, 0.6326], ["O", 0.3666, 0.2249, 0.2455], ["O", 0.2149, 0.3765, 0.6793], ["O", 0.3925, 0.1778, 0.6224], ["O", 0.3812, 0.725, 0.029], ["Sc", 0.0381, 0.6344, 0.5431], ["O", 0.2407, 0.8476, 0.4847], ["O", 0.3409, 0.3201, 0.034], ["Sc", 0.9979, 0.7104, 0.2579], ["Al", 0.8794, 0.0161, 0.9985], ["O", 0.1202, 0.7436, 0.1082], ["O", 0.2107, 0.1668, 0.4364], ["O", 0.1822, 0.1912, 0.8491], ["Sc", 0.2047, 0.1889, 0.6552], ["O", 0.7916, 0.365, 0.2039], ["Al", 0.6545, 0.5082, 0.6166], ["O", 0.8784, 0.6193, 0.8979], ["O", 0.6709, 0.5728, 0.4739], ["Al", 0.3937, 0.0201, 0.6765], ["O", 0.4292, 0.0321, 0.3777], ["O", 0.7046, 0.655, 0.2357], ["O", 0.5157, 0.3068, 0.848], ["Sc", 0.4048, 0.8036, 0.4166], ["Sc", 0.1648, 0.9696, 0.382], ["Al", 0.0425, 0.2471, 0.9096], ["Al", 0.0588, 0.4002, 0.6458], ["O", 0.4535, 0.0499, 0.8229], ["O", 0.095, 0.3106, 0.278], ["O", 0.5396, 0.4524, 0.0953], ["Sc", 0.6633, 0.2369, 0.929], ["O", 0.2059, 0.6317, 0.6343], ["Sc", 0.5454, 0.4886, 0.92], ["Sc", 0.4439, 0.8948, 0.9314], ["O", 0.8942, 0.0291, 0.6978], ["O", 0.516, 0.4284, 0.5923], ["O", 0.1826, 0.5406, 0.9486], ["Sc", 0.0362, 0.6423, 0.9799], ["O", 0.6679, 0.6114, 0.7408], ["O", 0.3177, 0.0095, 0.0199], ["O", 0.5428, 0.3478, 0.3197], ["O", 0.373, 0.8073, 0.7748], ["Sc", 0.3528, 0.1742, 0.9245], ["Al", 0.9003, 0.9937, 0.2897], ["O", 0.0345, 0.2376, 0.6086], ["O", 0.3338, 0.4371, 0.4445], ["O", 0.8345, 0.2477, 0.4837], ["O", 0.7287, 0.4122, 0.9409], ["O", 0.2325, 0.0031, 0.6826], ["Sc", 0.728, 0.7296, 0.3969], ["O", 0.7238, 0.0606, 0.955], ["Al", 0.2178, 0.42, 0.0471], ["Sc", 0.2764, 0.6771, 0.1851], ["O", 0.8295, 0.9637, 0.1422], ["O", 0.0368, 0.9799, 0.973], ["Sc", 0.0132, 0.9016, 0.8062], ["O", 0.5301, 0.9096, 0.1072], ["O", 0.1908, 0.0666, 0.215], ["O", 0.0311, 0.8977, 0.2581], ["Sc", 0.7231, 0.9815, 0.7737], ["Sc", 0.5521, 0.7268, 0.1635], ["O", 0.5473, 0.1875, 0.0752], ["O", 0.6947, 0.1633, 0.7491], ["Sc", 0.5602, 0.2638, 0.6695], ["O", 0.9683, 0.5318, 0.6777], ["Sc", 0.7339, 0.7244, 0.8788], ["O", 0.9205, 0.1792, 0.9969], ["O", 0.4486, 0.6686, 0.5429], ["O", 0.5764, 0.831, 0.3517], ["O", 0.0579, 0.4475, 0.4868], ["O", 0.9577, 0.326, 0.7959], ["Sc", 0.6583, 0.0349, 0.126], ["Sc", 0.8521, 0.2189, 0.6609], ["Sc", 0.538, 0.771, 0.673], ["Sc", 0.0044, 0.2179, 0.4279], ["O", 0.7134, 0.8695, 0.6119], ["Al", 0.4718, 0.3174, 0.1527], ["O", 0.1395, 0.645, 0.346], ["Sc", 0.1517, 0.9265, 0.0985], ["O", 0.4121, 0.5495, 0.8043], ["O", 0.6544, 0.1007, 0.2896], ["O", 0.2478, 0.495, 0.1833], ["Sc", 0.4294, 0.213, 0.4281], ["Sc", 0.7548, 0.523, 0.1138], ["O", 0.9328, 0.589, 0.1344], ["O", 0.7919, 0.9269, 0.3913], ["Sc", 0.893, 0.9085, 0.5477], ["O", 0.3001, 0.8615, 0.2464], ["O", 0.9112, 0.719, 0.4305]]}, "structure_after_r2scan": {"lattice_angstrom": [[11.072, -0.1, -0.033], [-0.1, 10.864, -0.038], [-0.033, -0.038, 11.026]], "sites_fractional": [["O", 0.0842, 0.3354, 0.0352], ["Sc", 0.3888, 0.0207, 0.1988], ["O", 0.4305, 0.6509, 0.2865], ["O", 0.1307, 0.7707, 0.8571], ["O", 0.915, 0.1547, 0.2698], ["Sc", 0.7107, 0.2656, 0.3495], ["Sc", 0.1822, 0.4685, 0.3572], ["Sc", 0.2934, 0.664, 0.8728], ["Sc", 0.2156, 0.8132, 0.6588], ["O", 0.6375, 0.6501, 0.0063], ["Sc", 0.4958, 0.5172, 0.4038], ["O", 0.595, 0.1828, 0.5029], ["O", 0.7371, 0.3826, 0.6696], ["O", 0.0026, 0.0262, 0.4466], ["O", 0.4808, 0.9244, 0.5828], ["O", 0.8481, 0.8811, 0.8812], ["Sc", 0.842, 0.4728, 0.7984], ["O", 0.6017, 0.8482, 0.8344], ["Sc", 0.614, 0.9966, 0.441], ["O", 0.0264, 0.8139, 0.6375], ["Al", 0.2142, 0.2081, 0.2792], ["Sc", 0.946, 0.2871, 0.1529], ["Sc", 0.3401, 0.505, 0.6321], ["O", 0.3657, 0.2267, 0.2454], ["O", 0.2153, 0.3765, 0.6805], ["O", 0.3921, 0.1789, 0.6223], ["O", 0.3805, 0.723, 0.0274], ["Sc", 0.0376, 0.6336, 0.541], ["O", 0.2415, 0.8495, 0.4855], ["O", 0.3443, 0.3225, 0.0333], ["Sc", 0.9968, 0.7066, 0.2578], ["Al", 0.8763, 0.0142, 0.9988], ["O", 0.1191, 0.7409, 0.1096], ["O", 0.2117, 0.167, 0.4363], ["O", 0.179, 0.1895, 0.848], ["Sc", 0.2044, 0.1879, 0.6527], ["O", 0.7904, 0.3631, 0.2041], ["Al", 0.6551, 0.5082, 0.6153], ["O", 0.8776, 0.621, 0.8989], ["O", 0.669, 0.5733, 0.4733], ["Al", 0.3941, 0.0203, 0.6769], ["O", 0.4309, 0.0323, 0.3765], ["O", 0.7063, 0.657, 0.234], ["O", 0.5153, 0.3061, 0.8492], ["Sc", 0.4035, 0.8073, 0.4147], ["Sc", 0.1638, 0.9688, 0.3804], ["Al", 0.0412, 0.2446, 0.9096], ["Al", 0.0603, 0.4001, 0.6485], ["O", 0.4542, 0.0522, 0.823], ["O", 0.0967, 0.3119, 0.2787], ["O", 0.5424, 0.4556, 0.0983], ["Sc", 0.6614, 0.234, 0.9298], ["O", 0.2065, 0.6302, 0.634], ["Sc", 0.5435, 0.488, 0.9212], ["Sc", 0.4463, 0.8957, 0.9311], ["O", 0.8945, 0.0296, 0.697], ["O", 0.5158, 0.4281, 0.5932], ["O", 0.1832, 0.5384, 0.9491], ["Sc", 0.0371, 0.6391, 0.9795], ["O", 0.6684, 0.6125, 0.7391], ["O", 0.3179, 0.0092, 0.0186], ["O", 0.5429, 0.3501, 0.3202], ["O", 0.3722, 0.8088, 0.7735], ["Sc", 0.3502, 0.1745, 0.9224], ["Al", 0.9011, 0.9927, 0.2889], ["O", 0.034, 0.235, 0.6104], ["O", 0.3353, 0.4316, 0.445], ["O", 0.8359, 0.2469, 0.4829], ["O", 0.727, 0.4121, 0.94], ["O", 0.2339, 0.0033, 0.6854], ["Sc", 0.7281, 0.7322, 0.3965], ["O", 0.7201, 0.0571, 0.9563], ["Al", 0.2199, 0.4186, 0.0481], ["Sc", 0.2769, 0.6778, 0.1814], ["O", 0.8279, 0.9619, 0.1424], ["O", 0.0345, 0.982, 0.9757], ["Sc", 0.0147, 0.9034, 0.8074], ["O", 0.5279, 0.909, 0.1091], ["O", 0.1922, 0.0662, 0.2147], ["O", 0.0295, 0.896, 0.2559], ["Sc", 0.7241, 0.981, 0.7717], ["Sc", 0.5528, 0.7246, 0.1627], ["O", 0.5468, 0.1867, 0.0787], ["O", 0.6954, 0.1633, 0.7501], ["Sc", 0.5607, 0.2632, 0.6708], ["O", 0.9691, 0.5314, 0.6774], ["Sc", 0.7334, 0.7249, 0.878], ["O", 0.916, 0.1797, 0.9953], ["O", 0.4459, 0.6673, 0.5402], ["O", 0.5766, 0.8314, 0.3528], ["O", 0.0591, 0.442, 0.4882], ["O", 0.9584, 0.3272, 0.7973], ["Sc", 0.6588, 0.0346, 0.1286], ["Sc", 0.8525, 0.2187, 0.6598], ["Sc", 0.5364, 0.7703, 0.6721], ["Sc", 0.0054, 0.222, 0.4283], ["O", 0.7131, 0.8678, 0.6103], ["Al", 0.4737, 0.3185, 0.1545], ["O", 0.1359, 0.6443, 0.3496], ["Sc", 0.1511, 0.9262, 0.0968], ["O", 0.4141, 0.552, 0.8033], ["O", 0.6579, 0.1027, 0.2918], ["O", 0.2478, 0.494, 0.1852], ["Sc", 0.4277, 0.2169, 0.4299], ["Sc", 0.7535, 0.5211, 0.1124], ["O", 0.9342, 0.5811, 0.1331], ["O", 0.7925, 0.9278, 0.3915], ["Sc", 0.8952, 0.9079, 0.5471], ["O", 0.2984, 0.8613, 0.2467], ["O", 0.9111, 0.7194, 0.4304]]}, "run_times": ["r²SCAN and HSE06 on the channel's crystal in our DFT code (4 atoms): 11 s on 16 vCPUs (Intel Xeon).", "melt and quench of the insulator on the channel with PET-MAD, 10 runs (292 atoms): 612 to 1,667 s each on 16 vCPUs (AMD EPYC, Intel Xeon).", "r²SCAN relaxation of the stack in our DFT code, 10 runs (382 atoms): 312 to 623 s each on 16 vCPUs (AMD EPYC, Intel Xeon).", "melt, quench and vibrations of the glass with PET-MAD, on its energy's gradient, 6 runs (110 atoms): 2,398 to 2,670 s each on 4 vCPUs (Intel Xeon).", "r²SCAN relaxation of the glass in our DFT code, 6 runs (110 atoms): 68 to 309 s each on 16 vCPUs (AMD EPYC, Intel Xeon).", "levels of the glass in our DFT code, once with HSE06 and twice with dielectric-dependent PBE0, 6 runs (110 atoms): 219 to 771 s each on 16 vCPUs (AMD EPYC, Intel Xeon)."]}